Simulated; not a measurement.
{"formula": "NaLi2TaO4", "space_group": "I-42m", "property": "spin–orbit splittings at the band edges", "method": {"name": "r²SCAN with spin–orbit coupling", "program": "dft", "known_error": "In our tests on 11 semiconductors with no atom heavier than tellurium, r²SCAN's split-off energies were typically 5% under the measured ones (in Carrier and Wei, arXiv:cond-mat/0403409), while its gaps are usually too narrow, and its spin splittings have had only one test against measurement (Sakano et al., arXiv:1205.3005)."}, "notes": ["The bands, and so the gap, were made self-consistent with spin–orbit coupling, with no atom moved.", "Coordinates of k are in the reciprocal axes of the conventional cell.", "The remaining notes are on the crystal's structure and ground state.", "In a wide-gap oxide of Ti, V, Nb, Ta, Mo or W, the gap in r²SCAN is typically 0 to 15% below the measured edge of absorption, by our tests."], "structure": {"cell": {"a": 5.167, "c": 7.121}, "sites": [["Na", "2a", 0, 0, 0], ["Li", "4d", 0, 0.5, 0.25], ["Ta", "2b", 0, 0, 0.5], ["O", "8i", 0.2114, 0.2114, 0.3552]], "relaxed_in": "r²SCAN", "starting_structure": "a calculated one from the Alexandria database"}, "values": {"r²SCAN_gap_without_the_coupling_eV": 5.55, "r²SCAN_gap_with_the_coupling_eV": 5.51, "valence_top_at": "near k = (0.07, 0.01, 1)", "conduction_bottom_at": "Γ", "valence_spin_splitting_meV": 38, "valence_spin_splitting_coefficient_α_eV_Å": 0.22, "conduction_spin_splitting_meV": 0, "conduction_spin_splitting_coefficient_α_eV_Å": "under 0.05"}, "ground_state": {"method": "r²SCAN", "program": "dft", "energy_above_hull_meV_per_atom": 69, "magnetic_order": "none"}, "notes_on_the_results": {"notes": ["Without the coupling, neither edge is a threefold level that lies clear of the other bands, so no split-off energy is given.", "Spins at the valence edge: the band's two branches lie 38 meV apart. The edge lies 0.086 Å⁻¹ from the zone-boundary point k = (0, 0, 1), where time reversal makes them meet, and 9.6 meV higher than the band there. Near that point they part by 2αk, with a linear coefficient α of 0.22 eV Å across [0 0 1] and next to nothing along it. The spins turn the opposite way to k as k goes round the point, in Dresselhaus's pattern. Their component along any one axis makes up at most 50% of their squared length, with each direction of k weighted by its splitting squared. Rashba's pattern makes up 0% of the spins' squared length, with the same weights.", "Spins at the conduction edge: the band's two branches lie within 1 meV of each other. Near Γ they have no splitting that is linear in k, or one with a coefficient under 0.05 eV Å. The fit gives about 0.048, which is too small to be resolved here."]}, "run_times": {"this_property": ["r²SCAN+SOC single point with band energies (8 atoms, 5×5×5 k-mesh, with a search for the band edges over many further k-points): 10 s on 16 vCPUs (Intel Xeon)."]}}